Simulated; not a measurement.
{"formula": "Nb4FeC2", "space_group": "Cmcm", "property": "orbital make-up of the electronic states", "method": {"name": "r²SCAN, with Löwdin's projections of the states", "program": "our DFT code", "known_error": "In our tests on 61 crystals, our DFT code and VASP agreed within 0.05 eV on a centre and 1 point on a share nine times in ten, but another choice of orbitals often changes a share by 10 to 60% of itself, and typically moves a centre by 0.1 eV, or by 0.3 for an early metal's d and 0.7 for a metal's p."}, "notes": ["Our DFT code projects the states on free atoms' orbitals, made orthogonal by Löwdin's method, and our own script averages over energy, so counts and shares are approximate.", "A shell's centre is the mean energy of the middle 80% of its filled states, over all its element's atoms, and its marks are the means around their 10% and 90% points. Its count includes its share of the bonds, so a formally empty shell has one too.", "Energies are from the Fermi level, and states are counted down to −12 eV, or −17 for Nb 4d and C 2p. A shell may have gaps between its marks, so its centre is a mean and needn't be a level. Weight in a distant band can pull a mark far out, and the centre too.", "Densities of states are of both spins, and are converged to about 5%, except beside narrow peaks and in dips. Those at the Fermi level are averaged over about 0.1 eV, so beside a steep edge they take in its tail.", "The rest of the states lies in shells that aren't named, such as most elements' outer s, or in no orbital, as between the atoms. Most metals' empty p shells aren't projected on, so their neighbours' counts and shares take in part of that weight.", "The remaining notes are on the crystal's structure and ground state.", "r²SCAN puts the magnetic metals Cr, Fe and Co too low in energy beside many of their compounds, so one that has been made can seem unstable, most of all where that element is among its competing phases.", "r²SCAN can give a metal moments that are too large, or that the real one lacks, and can choose the wrong order."], "structure": {"cell": {"a": 3.189, "b": 10.608, "c": 11.208}, "sites": [["Nb", "4a", 0, 0, 0], ["Nb", "4c", 0, 0.4282, 0.25], ["Nb", "8f", 0, 0.2681, 0.6094], ["Fe", "4c", 0, 0.1093, 0.25], ["C", "8f", 0, 0.3649, 0.0624]], "relaxed_in": "r²SCAN", "starting_structure": "a calculated one from the Alexandria database"}, "values": {"filled_shells": {"Nb 4d": {"electrons_per_atom": 4.1, "centre_eV": -3.01, "lower_mark_eV": -6.9, "upper_mark_eV": -0.8}, "Fe 3d": {"electrons_per_atom": 6.7, "centre_eV": -2.44, "lower_mark_eV": -3.8, "upper_mark_eV": -0.8}, "C 2p": {"electrons_per_atom": 3.2, "centre_eV": -4.3, "lower_mark_eV": -5.8, "upper_mark_eV": -2.3}}, "states_at_the_fermi_level_per_eV_per_atom": 0.44, "mean_states_per_eV_per_atom_in_ranges_from_the_fermi_level": {"−1.5 to 0 eV": 0.58, "−0.3 to 0 eV": 0.38, "0 to 0.3 eV": 0.57, "0 to 1.5 eV": 0.55}, "shares_at_the_fermi_level_percent": {"Nb 4d": 64, "Fe 3d": 23, "C 2p": 6, "the rest": 7}, "states_at_the_fermi_level_per_eV_per_atom_of_its_element": {"Nb 4d": 0.49, "Fe 3d": 0.71, "C 2p": 0.086}}, "ground_state": {"method": "r²SCAN", "program": "our DFT code", "energy_above_hull_meV_per_atom": 74, "magnetic_order": "ferromagnetic"}, "notes_on_the_results": {"notes": ["Within 1.5 eV of the Fermi level the density of states, per eV and atom and averaged over about 0.1 eV, is highest (0.80) at the lower end of that range. Within 1.5 eV of the Fermi level it is lowest (0.38) at −0.15 eV."]}, "run_times": {"this_property": ["Our DFT code, r²SCAN single point with density of states (14 atoms, 576 k-points, 2,646-point k-mesh for the density of states, spin-polarised): 4.1 min on 16 vCPUs (Intel Xeon)."]}}